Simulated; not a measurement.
{"formula": "Zn3In2S6", "space_group": "P3m1", "property": "effective masses", "method": {"name": "r²SCAN+rVV10 without spin–orbit coupling or phonons, as the bare bands' conductivity masses, averaged over each edge's carriers at 300 K", "program": "The DFT code and BoltzTraP2 26.3.1"}, "notes": ["A carrier's mass is the harmonic mean over directions.", "The distance to the next band is the least at one k-point, among the states within 0.1 eV of the edge.", "A density-of-states mass gives the effective density of states at 300 K, and can lie under the conductivity mass where a band isn't parabolic.", "Spin–orbit coupling on its heavy atoms can change the masses markedly.", "Spin–orbit coupling splits a degenerate valence top, and can make the holes' density-of-states mass lighter.", "Values are capped at 50 mₑ. A heavier mass is only rough, and the interpolation's noise can make it far too light."], "caution": "Some of these results are doubtful; see the notes after them.", "structure": {"cell": {"a": 3.859, "c": 18.157}, "sites": [["Zn", "1a", 0, 0, 0], ["Zn", "1a", 0, 0, 0.4222], ["Zn", "1b", "1/3", "2/3", 0.5892], ["In", "1b", "1/3", "2/3", 0.1845], ["In", "1c", "2/3", "1/3", 0.7957], ["S", "1a", 0, 0, 0.2401], ["S", "1a", 0, 0, 0.556], ["S", "1a", 0, 0, 0.8764], ["S", "1b", "1/3", "2/3", 0.046], ["S", "1b", "1/3", "2/3", 0.3848], ["S", "1b", "1/3", "2/3", 0.7232]], "relaxed_in": "r²SCAN+rVV10", "starting_structure": "a calculated one from the Materials Project"}, "values": {"electron_mass_mₑ": 0.2, "electron_masses_by_direction_mₑ": {"in the ab plane": 0.21, "along c": 0.18}, "electron_density_of_states_mass_mₑ": 0.18, "effective_density_of_conduction_states_at_300_K_per_cm3": 1.9e+18, "conduction_bottom_at": "Γ", "distance_to_the_next_conduction_band_eV": 0.66, "hole_mass_mₑ": 0.91, "hole_masses_by_direction_mₑ": {"in the ab plane": 0.61, "along c": "over 50"}, "hole_density_of_states_mass_mₑ": 2.0, "effective_density_of_valence_states_at_300_K_per_cm3": 7e+19, "valence_top_at": "A", "distance_to_the_next_valence_band_eV": 0.0}, "ground_state": {"method": "r²SCAN+rVV10", "program": "dft", "energy_above_hull_meV_per_atom": 78, "magnetic_order": "none"}, "notes_on_the_results": {"notes": ["The valence band comes within 0.02 eV of its top at Γ too.", "Holes, whose edge lies at A: 0.61 mₑ in the ab plane and 280 along c, with a harmonic mean of 0.91. Their band comes within 0.02 eV of that edge at Γ, where the gap counts as direct. Their density-of-states mass, with all bands and valleys, is 1.98 mₑ. Two bands meet at the edge.", "The gap of these bands, 0.32 eV, is well under HSE06's with spin–orbit coupling, 0.75, so a light band's mass is probably too light.", "The remaining notes are on the crystal's structure and ground state.", "In r²SCAN+rVV10, a gap as narrow as this crystal's is often half the real one, or less."], "on_the_method": {"known_error": "These bands' gap is far from HSE06's, which our tests don't cover, and a light band's mass can then be off by a factor of two or more."}}, "run_times": {"this_property": ["r²SCAN+rVV10 single point with band energies, 5 runs (11 atoms, 144 k-points): from 14 s (bands at 44 k-points) to 30 s (bands at 320 k-points) on 16 vCPUs, summing to 1.9 min.", "r²SCAN+rVV10 single point with band energies, 2 runs (11 atoms, 144 k-points): 12 s (bands at 1 k-point) and 14 s (bands at 12 k-points) on 4 vCPUs (AMD EPYC).", "BoltzTraP2, band interpolation and Boltzmann transport (11 atoms, 3 bands, 124 irreducible k-points): 17 s on 4 vCPUs (AMD EPYC).", "Together these used 33 vCPU-minutes."]}}